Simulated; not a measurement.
{"formula": "KV2O4(IO3)3", "space_group": "Ima2", "property": "electric field gradients and quadrupole couplings", "method": {"name": "r²SCAN", "program": "dft", "known_error": "In our tests on 74 crystals, 83 quadrupole couplings of various elements lay typically 10% from the measured ones, and within 25% four times in five, though small ones can be far off."}, "notes": ["The gradients are for atoms at rest. Vzz is the tensor's principal value of largest size. A coupling is the size of eQVzz/h, for the isotope's tabulated quadrupole moment Q (Stone, IAEA, INDC(NDS)-0833, 2021). A site's number counts its element's sites in the structure's order.", "Spin–orbit coupling is left out, which can move the gradients at and beside I. In our tests it moved some heavy elements' by next to nothing, and Bi's in Bi₂Se₃ by over half.", "The remaining notes are on the crystal's structure and ground state.", "The gap in r²SCAN is typically 20 to 30% too narrow, by our tests."], "caution": "Some of these results are doubtful; see the notes after them.", "structure": {"cell": {"a": 13.806, "b": 10.267, "c": 8.093}, "sites": [["K", "4b", 0.25, 0.1064, 0.0047], ["V", "8c", 0.129, 0.017, 0.4594], ["I", "4b", 0.25, 0.7199, 0.2141], ["I", "8c", 0.0113, 0.2457, 0.2268], ["O", "4a", 0, 0, 0.5043], ["O", "4b", 0.25, 0.5191, 0.8795], ["O", "4b", 0.25, 0.6525, 0.4179], ["O", "8c", 0.0408, 0.1581, 0.9037], ["O", "8c", 0.1005, 0.11, 0.2551], ["O", "8c", 0.0973, 0.6597, 0.7982], ["O", "8c", 0.1496, 0.6175, 0.1309], ["O", "8c", 0.1531, 0.141, 0.5743]], "relaxed_in": "r²SCAN", "starting_structure": "a measured one from the Crystallography Open Database"}, "values": {"sites": {"K": {"Vzz_1e21_V_per_m2": 1.74, "asymmetry": 0.1, "isotope": "39K", "quadrupole_coupling_size_MHz": 2.53, "highest_NQR_line_MHz": 1.27}, "V": {"Vzz_1e21_V_per_m2": 6.78, "asymmetry": 0.84, "isotope": "51V", "quadrupole_coupling_size_MHz": 8.53, "highest_NQR_line_MHz": 1.69}, "I1": {"Vzz_1e21_V_per_m2": -58.8, "asymmetry": 0.42, "Vzz_axis": "at 46° to its shortest bond (to O)", "isotope": "127I", "quadrupole_coupling_size_MHz": 979, "highest_NQR_line_MHz": 284}, "I2": {"Vzz_1e21_V_per_m2": -57.9, "asymmetry": 0.36, "Vzz_axis": "at 51° to its shortest bond (to O)", "isotope": "127I", "quadrupole_coupling_size_MHz": 963, "highest_NQR_line_MHz": 282}, "O1": {"Vzz_1e21_V_per_m2": 2.85, "asymmetry": 0.76, "isotope": "17O", "quadrupole_coupling_size_MHz": 1.76, "highest_NQR_line_MHz": 0.486}, "O2": {"Vzz_1e21_V_per_m2": -4.98, "asymmetry": 0.17, "isotope": "17O", "quadrupole_coupling_size_MHz": 3.08, "highest_NQR_line_MHz": 0.92}, "O3": {"Vzz_1e21_V_per_m2": 14.5, "asymmetry": 0.08, "isotope": "17O", "quadrupole_coupling_size_MHz": 8.98, "highest_NQR_line_MHz": 2.69}, "O4": {"Vzz_1e21_V_per_m2": 13.9, "asymmetry": 0.11, "isotope": "17O", "quadrupole_coupling_size_MHz": 8.62, "highest_NQR_line_MHz": 2.58}, "O5": {"Vzz_1e21_V_per_m2": 14.1, "asymmetry": 0.31, "isotope": "17O", "quadrupole_coupling_size_MHz": 8.71, "highest_NQR_line_MHz": 2.57}, "O6": {"Vzz_1e21_V_per_m2": 13.2, "asymmetry": 0.32, "isotope": "17O", "quadrupole_coupling_size_MHz": 8.2, "highest_NQR_line_MHz": 2.41}, "O7": {"Vzz_1e21_V_per_m2": 13.8, "asymmetry": 0.37, "isotope": "17O", "quadrupole_coupling_size_MHz": 8.55, "highest_NQR_line_MHz": 2.5}, "O8": {"Vzz_1e21_V_per_m2": 1.7, "asymmetry": 0.99, "isotope": "17O", "quadrupole_coupling_size_MHz": 1.05, "highest_NQR_line_MHz": 0.279}}}, "ground_state": {"method": "r²SCAN", "program": "dft", "energy_above_hull_meV_per_atom": 4, "magnetic_order": "none"}, "notes_on_the_results": {"notes": ["By Löwdin's projections, I1's p orbital along the axis of Vzz holds 1.11 electrons, and the two across it 0.83 each on average; I2's p orbital along the axis of Vzz holds 1.15 electrons, and the two across it 0.83 each on average. These counts move charge from anions to cations, so they compare only between sites with like neighbours, and to about 0.03 electron. In our tests such counts followed large changes of a gradient, but not always those of about 10%.", "Where the asymmetry is near 1, Vzz's sign and axis say little."]}, "run_times": {"this_property": ["r²SCAN single point with electric field gradients (38 atoms, 72 k-points): 30 s on 16 vCPUs (AMD EPYC).", "r²SCAN single point (38 atoms, 72 k-points): 44 s on 16 vCPUs (AMD EPYC).", "Together these used 20 vCPU-minutes."]}}